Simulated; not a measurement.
{"formula": "La6InGa", "space_group": "P4/mmm", "property": "magnetic moments under pressure", "method": {"name": "r²SCAN, from cells of slightly less and more volume with the shape and atoms relaxed, at 0 K", "program": "dft", "known_error": "In our tests of r²SCAN on three strongly magnetic metals, the net moment's fall with pressure was within 12% of the measured one in two of them, but three times too small in YFe₂, and in 29 crystals whose d ln m/d ln V was 1 or more, another meta-GGA found no magnetic order in half, and typically differed by a factor of two in the rest."}, "caution": "The crystal's structure or ground state is in some doubt; see the notes after the results.", "values": {"log_moment_slope_with_log_volume": 7.99, "hydrostatic_bulk_modulus_GPa": 38.8}, "structure": {"cell": {"a": 5.012, "c": 10.008}, "sites": [["La", "1a", 0, 0, 0], ["La", "1b", 0, 0, 0.5], ["La", "4i", 0, 0.5, 0.2574], ["In", "1c", 0.5, 0.5, 0], ["Ga", "1d", 0.5, 0.5, 0.5]], "relaxed_in": "r²SCAN", "starting_structure": "a calculated one from the Alexandria database"}, "ground_state": {"method": "r²SCAN", "program": "dft", "energy_above_hull_meV_per_atom": 41, "magnetic_order": "ferromagnetic", "kind_of_order_is_decided_in_this_method": false}, "notes_on_the_results": {"notes": ["With 2% less and more volume (steps of 0.02 in ln V), and the shape and atoms relaxed, in the same magnetic order, the pressure changes by +0.81 and −0.74 GPa, which is a bulk modulus of 38.8 GPa. Each 1% of volume changes a by 0.33% and c by 0.33%.", "The integral of the spin density's size, which is 0.18 μB per atom, changes by −15.70% when squeezed and by +16.27% when stretched, so d ln m/d ln V is 7.99. The net moment changes by −0.200 and +0.204 μB per formula unit.", "The remaining notes are on the crystal's structure and ground state.", "The magnetic order is undecided, since the lowest states are too close to rank with confidence. DFT often gives a metal weak moments that the real one lacks, so this one's may not be real."]}, "run_times": {"this_property": ["r²SCAN relaxation in a fixed cell, 5 runs (8 atoms, 384 k-points, spin-polarised): from 16 s (1 step) to 40 s (3 steps) on 16 vCPUs (AMD EPYC), summing to 2.4 min."]}}